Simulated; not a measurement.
{"series": "Ni(acac)2* → Ni(CH3C(O)CHC(CH2)O)(acac)* + H* (acac is acetylacetonate, C5H7O2), on the clean faces of conductors", "what_changes": "the face", "about": "These values are gathered from the members' own records, and the series may have further members that aren't given here. A pair of members is compared in the methods that have both. The methods disagree on it if two put it in opposite orders, each by more than any stated margin, and it's otherwise too close to tell if one is within that margin. Signs are counted likewise. A percentage is null where the mean size is within the margin. Agreement between methods doesn't show that they're right.", "quantities": [{"quantity": "the reaction's energy, in eV", "methods_and_checks": ["Plane-wave PAW DFT. rev-vdW-DF2 made the structures and vibrations, from starts that learned potentials proposed, and r²SCAN+rVV10, optB88-vdW and RPBE are single points on those structures. optB88-vdW is close kin to rev-vdW-DF2, so their agreement shows little, and RPBE has no dispersion, so it binds large fragments too weakly. A star marks what is adsorbed. Each fragment is alone in its cell on a clean face, where a film that grows is crowded and rough. Energies are electronic, with no zero-point energy unless they say so. Against 9 binding energies of H, O and small molecules on Ru, Rh and Ir, derived from measurements, the mean absolute error was 0.33 eV (29% of the mean size) in rev-vdW-DF2, 0.49 (43%) in r²SCAN+rVV10, 0.33 (29%) in optB88-vdW and 0.29 (25%) in RPBE. In rev-vdW-DF2, all of them were too strong. RPBE's error is mostly that of NH₃ and two alkanes, which it binds too weakly or not at all. In rev-vdW-DF2, 7 differences between them of over 0.2 eV (0.61 on average) were 25% off, and 100% had the right sign. So rev-vdW-DF2 missed our pass mark (0.2 eV and 25%, with differences under 50% off and 85% right in sign). Trends between faces are barely tested. No measured case had a halogen, a precursor or a large ligand, or was on Mo or a compound. In all 26 whole reactions that were checked against tabulated enthalpies (of metal halides, carbonyls and RuO₄), all four methods put the way from the gaseous precursor to the film too far uphill, by a mean 1.6 to 1.9 eV a molecule (47% to 57% of the mean size). Their spread doesn't show this error, and how it's shared among the steps is unknown."], "members": [{"member": "Ni(111)", "note": "Ni(acac)2* changes the cell's moment by -2.3 μB in rev-vdW-DF2, but by +0.5 in r²SCAN+rVV10, so their magnetic states may differ. Ni(CH3C(O)CHC(CH2)O)(acac)* changes the cell's moment by -1.1 μB in rev-vdW-DF2, but by +1.0 in r²SCAN+rVV10, so their magnetic states may differ.", "rev-vdW-DF2": -0.3, "r²SCAN+rVV10": -0.62, "optB88-vdW": -0.28, "RPBE": -0.27}, {"member": "NiAl(100)", "rev-vdW-DF2": -0.5, "r²SCAN+rVV10": -0.54, "optB88-vdW": -0.58, "RPBE": -0.48}, {"member": "NiSi(010)", "rev-vdW-DF2": -0.51, "r²SCAN+rVV10": -0.7, "optB88-vdW": -0.53, "RPBE": -0.53}, {"member": "NiSi(111)", "note": "Ni(acac)2* is taken as it lands from the gas, with no full bond from its Ni to the slab. A form with one may be much lower, and may be the one in which it lands on another face. ", "rev-vdW-DF2": -1.86, "r²SCAN+rVV10": -2.04, "optB88-vdW": -1.75, "RPBE": -1.66}, {"member": "NiSi₂(111)", "rev-vdW-DF2": -1.04, "r²SCAN+rVV10": -0.8, "optB88-vdW": -1.07, "RPBE": -0.6}, {"member": "Ni₂Al₃(10-11)", "note": "Ni(CH3C(O)CHC(CH2)O)(acac)* is 0.20 eV higher in rev-vdW-DF2 in the lowest pose found with no bond past the usual limit.", "rev-vdW-DF2": -0.29, "r²SCAN+rVV10": -0.39, "optB88-vdW": -0.34, "RPBE": -0.33}], "agreement": {"margin": 0.05, "all methods but RPBE": {"on_each_member's_sign": {"agree": 6, "disagree": 0}, "on_each_pair's_order": {"agree": 12, "disagree": 2, "too_close_to_tell": 1}}, "all methods": {"on_each_member's_sign": {"agree": 6, "disagree": 0}, "on_each_pair's_order": {"agree": 12, "disagree": 2, "too_close_to_tell": 1}}, "r²SCAN+rVV10 against rev-vdW-DF2": {"on_each_member's_sign": {"agree": 6, "disagree": 0}, "on_each_pair's_order": {"agree": 12, "disagree": 1, "too_close_to_tell": 2}, "mean_difference": -0.0983, "mean_absolute_difference_as_percent_of_the_mean_size": 23.8, "mean_absolute_difference_in_changes_between_members_as_percent_of_their_mean_size": 33.0}, "optB88-vdW against rev-vdW-DF2": {"on_each_member's_sign": {"agree": 6, "disagree": 0}, "on_each_pair's_order": {"agree": 13, "disagree": 0, "too_close_to_tell": 2}, "mean_difference": -0.00833, "mean_absolute_difference_as_percent_of_the_mean_size": 6.9, "mean_absolute_difference_in_changes_between_members_as_percent_of_their_mean_size": 11.6}, "RPBE against rev-vdW-DF2": {"on_each_member's_sign": {"agree": 6, "disagree": 0}, "on_each_pair's_order": {"agree": 13, "disagree": 0, "too_close_to_tell": 2}, "mean_difference": 0.105, "mean_absolute_difference_as_percent_of_the_mean_size": 16.7, "mean_absolute_difference_in_changes_between_members_as_percent_of_their_mean_size": 30.5}}}, {"quantity": "the barrier, as the rise from the reactants to the highest of them, the top and the products, in eV", "methods_and_checks": ["Plane-wave PAW DFT. rev-vdW-DF2 made the structures and vibrations, from starts that learned potentials proposed, and r²SCAN+rVV10, optB88-vdW and RPBE are single points on those structures. optB88-vdW is close kin to rev-vdW-DF2, so their agreement shows little, and RPBE has no dispersion, so it binds large fragments too weakly. A star marks what is adsorbed. Each fragment is alone in its cell on a clean face, where a film that grows is crowded and rough. Energies are electronic, with no zero-point energy unless they say so. Against 15 barriers of small molecules on Ru, Rh, Ir and NiAl, derived from measurements (three are those of functionals that match molecular beams, one of them RPBE), the mean absolute error was 0.41 eV (46% of the mean size) in rev-vdW-DF2, 0.50 (55%) in r²SCAN+rVV10, 0.35 (39%) in optB88-vdW and 0.16 (18%) in RPBE. On average rev-vdW-DF2 put the 7 from the gas 0.56 eV (77%) too low, the 5 splittings on the surface 0.29 eV (31%) too low and the 3 recombinations 0.28 eV (22%) too high. In rev-vdW-DF2, 29 differences between them of over 0.2 eV (0.87 on average) were 58% off, and 86% had the right sign. So rev-vdW-DF2 missed our pass mark (0.2 eV and 25%, with differences under 50% off and 85% right in sign). RPBE met it. Trends between faces are barely tested. No measured case had a halogen, a precursor or a large ligand, or was on Mo or a silicide. In all 26 whole reactions that were checked against tabulated enthalpies (of metal halides, carbonyls and RuO₄), all four methods put the way from the gaseous precursor to the film too far uphill, by a mean 1.6 to 1.9 eV a molecule (47% to 57% of the mean size). Their spread doesn't show this error, and how it's shared among the steps is unknown."], "members": [{"member": "Ni(111)", "note": "Ni(acac)2* changes the cell's moment by -2.3 μB in rev-vdW-DF2, but by +0.5 in r²SCAN+rVV10, so their magnetic states may differ. Ni(CH3C(O)CHC(CH2)O)(acac)* changes the cell's moment by -1.1 μB in rev-vdW-DF2, but by +1.0 in r²SCAN+rVV10, so their magnetic states may differ.", "rev-vdW-DF2": 0.44, "r²SCAN+rVV10": 0.17, "optB88-vdW": 0.49, "RPBE": 0.43}, {"member": "NiAl(100)", "rev-vdW-DF2": 0.84, "r²SCAN+rVV10": 0.96, "optB88-vdW": 0.81, "RPBE": 0.92}, {"member": "NiSi(010)", "r²SCAN+rVV10": 1.11, "optB88-vdW": 1.02, "RPBE": 1.03}, {"member": "NiSi(111)", "note": "Ni(acac)2* is taken as it lands from the gas, with no full bond from its Ni to the slab. A form with one may be much lower, and may be the one in which it lands on another face. ", "rev-vdW-DF2": 0.47, "r²SCAN+rVV10": 0.49, "optB88-vdW": 0.64, "RPBE": 0.74}, {"member": "NiSi₂(111)", "r²SCAN+rVV10": 1.35, "RPBE": 1.83}, {"member": "Ni₂Al₃(10-11)", "note": "Ni(CH3C(O)CHC(CH2)O)(acac)* is 0.20 eV higher in rev-vdW-DF2 in the lowest pose found with no bond past the usual limit.", "rev-vdW-DF2": 0.86, "r²SCAN+rVV10": 0.98, "optB88-vdW": 0.83, "RPBE": 0.98}]}]}